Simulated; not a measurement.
{"formula": "Na2NpBr6", "space_group": "P4_2/mnm", "property": "effective masses", "method": {"name": "r²SCAN+rVV10 without spin–orbit coupling or phonons, as the bare bands' conductivity masses, averaged over each edge's carriers at 300 K", "program": "The DFT code and BoltzTraP2 26.3.1"}, "notes": ["A carrier's mass is the harmonic mean over directions.", "The distance to the next band is the least at one k-point, among the states within 0.1 eV of the edge.", "The masses are averaged over magnetic domains.", "A density-of-states mass is that of one band with both spins which would hold as many carriers.", "The moments are held in their order, which a real crystal may have lost at 300 K. Another order, even of nearly the same energy, can halve or double a heavy mass.", "Values are capped at 50 mₑ. A heavier mass is only rough, and the interpolation's noise can make it far too light.", "In reality an actinide's 5f bands are much changed by spin–orbit coupling and by correlation, which are left out, so the figures for any edge that is made of them are only a rough guide.", "Coordinates of k are in the reciprocal axes of the conventional cell.", "The remaining notes are on the crystal's structure and ground state.", "A partly filled 5f shell has several states in r²SCAN, and a calculation can end in one that is up to 0.1 eV per atom above the lowest, with another gap and another ranking of the magnetic orders.", "The ground state's moments on neptunium are the spins alone, without the orbital moments that spin–orbit coupling brings. The real moments on neptunium, and their order, may be quite different, or they may vanish.", "r²SCAN puts the filled 5f levels of neptunium too high and the empty ones too low, so the real gap may be much wider than r²SCAN's, as it was by 1.5 to 2 eV in our tests of three dioxides.", "r²SCAN+rVV10 can choose the wrong magnetic order, or give one to a crystal that really has none."], "caution": "Some of these results are doubtful; see the notes after them.", "values": {"electron_mass_mₑ": "over 50", "electron_masses_by_direction_mₑ": {"in the ab plane": "over 50", "along c": "over 50"}, "electron_density_of_states_mass_mₑ": 14, "effective_density_of_conduction_states_at_300_K_per_cm3": 1.2e+21, "conduction_bottom_at": "near k = (0.25, 0.25, 0)", "distance_to_the_next_conduction_band_of_its_spin_eV": 0.01, "distance_to_the_conduction_bottom_of_the_other_spin_eV": 0.98, "hole_mass_mₑ": 38, "hole_masses_by_direction_mₑ": {"in the ab plane": "over 50", "along c": 16}, "hole_density_of_states_mass_mₑ": 9.1, "effective_density_of_valence_states_at_300_K_per_cm3": 6.9e+20, "valence_top_at": "Γ", "distance_to_the_next_valence_band_of_its_spin_eV": 0.13, "distance_to_the_valence_top_of_the_other_spin_eV": 0.46}, "structure": {"cell": {"a": 6.755, "c": 12.831}, "sites": [["Na", "4e", 0, 0, 0.334], ["Np", "2a", 0, 0, 0], ["Br", "4f", 0.2895, 0.2895, 0], ["Br", "8j", 0.3042, 0.3042, 0.3405]], "relaxed_in": "r²SCAN+rVV10", "starting_structure": "a calculated one from the Open Quantum Materials Database"}, "ground_state": {"method": "r²SCAN+rVV10", "program": "dft", "energy_above_hull_meV_per_atom": 18, "magnetic_order": "ferromagnetic", "kind_of_order_is_decided_in_this_method": false}, "notes_on_the_results": {"notes": ["Electrons, whose edge lies at a point near k = (0.25, 0.25, 0): 120 mₑ in the ab plane and 720 along c, with a harmonic mean of 170. Their density-of-states mass, that of one band with both spins which would hold as many carriers as all their valleys do, is 13.5 mₑ. At the edge's own wavevector, the next band of its spin lies 0.05 eV higher. Among the states within 0.1 eV of the edge, that vertical distance falls to about 0.01 eV. The other spin's edge lies about 0.98 eV higher.", "Holes, whose edge lies at Γ: 110 mₑ in the ab plane and 16.1 along c, with a harmonic mean of 37.6. Their density-of-states mass, that of one band with both spins which would hold as many carriers as all their valleys do, is 9.11 mₑ. At the edge's own wavevector, the next band of its spin lies 0.30 eV lower. Among the states within 0.1 eV of the edge, that vertical distance falls to about 0.13 eV. The other spin's edge lies about 0.46 eV lower.", "HSE06 puts the conduction bottom at R, so the electrons' masses may differ from these.", "The gap of these bands, 1.06 eV, is well under HSE06's, 2.77, so their edges may be other states than the real ones, or have other shapes.", "The remaining notes are on the crystal's structure and ground state.", "The crystal lies 18 meV per atom above another structure of this formula, one built by analogy in space group P-3m1.", "The magnetic order is undecided, since the lowest states are too close to rank with confidence.", "A distortion to a lower symmetry shifts atoms by up to 0.02 Å, which is averaged out in the structure that is given."], "on_the_method": {"known_error": "We have no test on magnets or on bands as narrow as its electrons' and holes', whose masses depend strongly on the functional, and whose real carriers often hop as small polarons."}}, "run_times": {"this_property": ["r²SCAN+rVV10 single point with band energies, 4 runs (18 atoms, 64 k-points, spin-polarised): from 71 s (bands at 26 k-points) to 3.1 min (bands at 320 k-points) on 16 vCPUs (Intel Xeon), summing to 9.5 min.", "BoltzTraP2, band interpolation and Boltzmann transport (18 atoms, 12 bands, 61 irreducible k-points): 5 s on 4 vCPUs (AMD EPYC).", "Together these used 2.5 vCPU-hours."]}}